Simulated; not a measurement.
{"formula": "Sr2MgAg4Zn3", "space_group": "P-4m2", "property": "optical response and colour of a metal", "method": {"name": "r²SCAN", "program": "dft", "known_error": "In our tests on 21 metals, its reflectance near 633 nm missed the measured one by 4 percentage points in the median, but by 19 to 28 in copper, TiN and AuAl₂, and in an earlier test by 38 in VN."}, "notes": ["The spectrum is that of independent particles, without local fields or spin–orbit coupling. The free electrons' damping isn't calculated, but taken as 0.1 eV. The transitions between bands are smeared by 0.1 eV, and their lifetimes, which would smooth peaks and dips, are left out.", "A reflectance is a flat surface's at normal incidence, and the colour is that of its mirror reflection in daylight. They and ε are means over polarisations. The film is free-standing and has that mean ε, and the sunlight is AM1.5G. The sphere is far smaller than the wavelength, and a value for a range is a mean over photon energy.", "r²SCAN puts the filled d bands of Ag too high, so any transitions from them begin too low, in a true metal by some tenths of an eV.", "The lowest plasmon is taken as the first energy at which ε₁ rises through zero with an ε₂ under 2, or under 5 if that zero is sharp. The strongest peak of energy loss can lie far higher. Over 8 eV ε₁ often grazes zero, so the plasmon can be many eV wide, and another zero could have counted. Its energy hasn't been tested against measurement."], "structure": {"cell": {"a": 4.435, "c": 11.358}, "sites": [["Sr", "2g", 0, 0.5, 0.2606], ["Mg", "1a", 0, 0, 0], ["Ag", "1c", 0.5, 0.5, 0.5], ["Ag", "1d", 0, 0, 0.5], ["Ag", "2g", 0, 0.5, 0.8573], ["Zn", "1b", 0.5, 0.5, 0], ["Zn", "2g", 0, 0.5, 0.6261]], "relaxed_in": "r²SCAN", "starting_structure": "a calculated one from the Alexandria database"}, "values": {"unscreened_plasma_energy_of_free_electrons_eV": 5.39, "least_unscreened_plasma_energy_over_polarisations_eV": 5.04, "polarisation_of_plasmon_and_onset": "none, as they are those of the mean ε", "lowest_plasmon_eV": 8.55, "interband_onset_eV": null, "reflectance_percent": {"450 nm": 78, "550 nm": 80, "633 nm": 81, "650 nm": 81}, "permittivity_at_633_nm": {"ε1": -17, "ε2": 9.3}, "interband_ε2": {"0.5 eV": 89, "0.75 eV": 50, "1 eV": 40, "1.25 eV": 30, "1.5 eV": 16, "2 eV": 8.3, "3 eV": 2.7, "5 eV": 2.9}, "plasmonic_quality_−ε1/ε2_at_633_nm": 1.9, "colour_CIELAB": {"L*": 92, "a*": 0, "b*": 2, "C*": 2}, "sunlight_absorbed_by_an_opaque_piece_percent": 19, "daylight_through_a_10_nm_film_percent": 39, "width_of_hyperbolic_range_eV": 0.0, "absorption_of_a_small_sphere_in_water_um2_per_um3": {"400 to 700 nm": 25, "700 to 1350 nm": 2.7}, "mean_interband_ε2_from_800_to_2500_nm": 41}, "ground_state": {"method": "r²SCAN", "program": "dft", "energy_above_hull_meV_per_atom": 51, "magnetic_order": "none"}, "notes_on_the_results": {"notes": ["The free electrons' plasma energy is 5.39 eV (5.6 across c and 5.0 along c). The mean ε₁ first rises through zero at 4.86 eV, but with an ε₂ of 2.6 that is too damped to count as a plasmon. With such a loss a zero counts only if its width is under a fifth of its energy, and this one's width is 2.06 eV. The lowest zero that is sharp, or has little loss, is the plasmon at 8.55 eV.", "Up to 8 eV, the mean ε₂ of the transitions between bands has a local peak of 3.7 at 5.8 eV. It is already over 1 at 0.3 eV, the lowest energy that is looked at, so no onset is given. A clear window, in which it stays under 1 just above the plasmon, is looked for only where the plasmon lies under 5 eV.", "At 633 nm, depending on the polarisation, it reflects 79% across c and 86% along c, a contrast of 7 points.", "Between 0.5 and 5 eV, a small sphere of it in water absorbs with its most prominent peak at 3.58 eV, where its cross-section for each volume is 145 μm² per μm³ and ε is −3.4 + 2.2i for the polarisation that absorbs most. The sphere's plasmon needs ε₁ near −3.5 and a small ε₂.", "From 5.11 eV to 5.69 eV, ε₁ is negative for one polarisation and positive for another, and that is the widest of several such stretches. But to count as hyperbolic it has to be larger in size than ε₂ in both, and no such range is 0.05 eV wide. Within that stretch it comes nearest at 5.22 eV, where ε is 0.18 + 3.2i across c and −0.19 + 3.5i along c."]}, "run_times": {"this_property": ["r²SCAN single point with independent-particle optics (10 atoms, 256 k-points, 128-point k-mesh for the optics, 151 bands, k·p interpolation between the k-points): 2.5 min on 4 vCPUs (AMD EPYC)."]}}